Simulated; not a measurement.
{"formula": "C6H4B2O4", "space_group": "Pbca", "property": "band gap", "method": {"name": "HSE06, without phonons or spin–orbit coupling, but for the values that name the coupling", "program": "dft", "known_error": "In our tests on crystals of molecules or rare-gas atoms, HSE06's gap was 2 to 4.6 eV narrower than our G₀W₀'s and 3.8 narrower than one measured band gap, though 0.3 above one edge of absorption."}, "notes": ["HSE06's band edges were sought on its k-mesh, at points where the ground state's bands lie at or near their edges, and where its own levels pointed to a narrower gap. So a place that symmetry doesn't fix is usually taken from those bands, and is only rough.", "Coordinates of k are in the reciprocal axes of the conventional cell."], "values": {"band_gap_eV": 4.8, "gap_type": "direct", "valence_top_at": "near k = (0.3, 0, 0)", "conduction_bottom_at": "near k = (0.3, 0, 0)", "least_direct_gap_eV": 4.8, "band_gap_with_spin_orbit_eV": 4.8}, "structure": {"cell": {"a": 5.165, "b": 11.836, "c": 10.325}, "sites": [["C", "8c", 0.0384, 0.0768, 0.0946], ["C", "8c", 0.1653, 0.5883, 0.493], ["C", "8c", 0.2135, 0.5118, 0.5917], ["H", "8c", 0.1273, 0.0199, 0.6591], ["H", "8c", 0.2174, 0.6756, 0.819], ["B", "8c", 0.1684, 0.7346, 0.3623], ["O", "8c", 0.0354, 0.1669, 0.1785], ["O", "8c", 0.2017, 0.1861, 0.4657]], "relaxed_in": "r²SCAN+rVV10", "starting_structure": "a measured one from the Crystallography Open Database"}, "ground_state": {"method": "r²SCAN+rVV10", "program": "dft", "energy_above_hull_meV_per_atom": 430, "band_gap_eV": 3.99, "magnetic_order": "none"}, "notes_on_the_results": {"notes": ["The valence bands are as high at a point near k = (0.43, 0, 0), to within 0.01 eV.", "The conduction bands are as low at a point near k = (0.29, 0.44, 0), to within 0.01 eV.", "Spin–orbit coupling doesn't change the gap in r²SCAN on this structure, and so is taken not to change HSE06's.", "The remaining notes are on the crystal's structure and ground state.", "Its volume ends 6% smaller than in the measured structure from which it began. The calculation leaves out thermal and zero-point expansion."]}, "run_times": {"this_property": ["HSE06 single point with band energies (64 atoms, 8 k-points, bands at 7 k-points): 33 s on 16 vCPUs (AMD EPYC).", "r²SCAN single point (64 atoms, 16 k-points): 19 s on 4 vCPUs (Intel Xeon).", "r²SCAN single point (64 atoms, 72 k-points): 15 s on 16 vCPUs (AMD EPYC).", "r²SCAN single point with band energies, 2 runs (64 atoms, 16 k-points): 17 s (bands at 52 k-points) and 24 s (bands at 39 k-points) on 16 vCPUs.", "r²SCAN+SOC single point with band energies (64 atoms, 16 k-points, with a search for the band edges over many further k-points): 34 s on 16 vCPUs (AMD EPYC).", "Together these used 34 vCPU-minutes.", "Of these, the runs added for a study of the band edges with spin–orbit coupling (methods run: r²SCAN, r²SCAN+SOC) used 25 vCPU-minutes.", "A calculation may also rest on runs that weren't added for it."]}}